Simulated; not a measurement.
{"formula": "WTe2", "space_group": "Pmn2_1", "property": "dilute substitutional solute", "of": {"solute": "Mn"}, "method": {"name": "r²SCAN+rVV10 supercell, relaxed in a fixed cell and corrected for its strain", "program": "dft", "known_error": "In pure non-magnetic metals, plain r²SCAN missed 22 measured heats of solution by 0.13 eV on average and up to 0.5, 32 changes of volume by 0.6 Å³ and up to 3.8, with transition metals' the worst, and 18 bindings with a vacancy by 0.07 eV and up to 0.2, and all three heats at saturation were 0.3 to 0.7 eV too high; no compound was checked."}, "notes": ["One atom of Mn took the place of one of W or Te in a supercell of 48 atoms that repeats every 9.4 Å, and the atoms were relaxed in the fixed cell. Each of six unlike sites was calculated.", "No site between the atoms was calculated. Each relaxation kept its starting symmetry, so a lower form with less would have been missed. Zero-point motion and the entropy of vibrations are left out.", "An element's sites are numbered in the order in which the structure lists them.", "The values leave out spin–orbit coupling."], "caution": "Some of these results are doubtful; see the notes after them.", "structure": {"cell": {"a": 3.5, "b": 6.278, "c": 14.383}, "sites": [["W", "2a", 0, 0.0565, 0], ["W", "2a", 0, 0.5882, 0.4853], ["Te", "2a", 0, 0.1921, 0.3914], ["Te", "2a", 0, 0.3144, 0.8481], ["Te", "2a", 0, 0.6603, 0.0938], ["Te", "2a", 0, 0.8453, 0.6371]], "relaxed_in": "r²SCAN+rVV10", "starting_structure": "a calculated one from the Materials Project"}, "values": {"replaces": "W", "site": ["W", "2a", 0, 0.0565, 0], "heat_of_solution_from_its_element_eV": -0.32, "chemical_potential_of_the_replaced_atom_for_that_heat_from_its_element_eV": -0.34, "heat_of_solution_at_saturation_eV": 0.9, "change_of_volume_Å3_per_solute_atom": -0.1, "solute_moment_μB": 2.7}, "ground_state": {"method": "r²SCAN+rVV10", "program": "dft", "energy_above_hull_meV_per_atom": 0, "magnetic_order": "none"}, "notes_on_the_results": {"notes": ["Its heat of solution on W1 is −0.32 eV, counted from antiferromagnetic δ-Mn (space group Im-3m, lower in r²SCAN+rVV10 than its usual form), so dissolving it gives off heat. That is for the growth of the host that favours the solute most, with a chemical potential, counted from the element at 0 K, of −0.34 eV for W, in equilibrium with elemental Te. It would be −0.32 eV on W2, 1.68 eV on Te1, 1.68 eV on Te3, 2.21 eV on Te2 and 2.21 eV on Te4, in the growth that favours each. So those differences aren't site preferences. In a growth in which the host is poorest in W, the Mn prefers the site of W1 to that of Te1 by 2.17 eV. In a growth in which the host is poorest in Te, the Mn prefers the site of W1 to that of Te1 by 1.65 eV. At saturation the heat on W1 is 0.90 eV, with chemical potentials, counted from the elements at 0 K, of −1.06 eV for Mn and −0.19 eV for W, in equilibrium with solid MnTe₂ from the Materials Project. The higher that is, the less dissolves.", "Relaxing moves the nearest atoms: 6 Te by between 0.29 Å inwards and 0.06 Å outwards; 2 W by 0.27 Å outwards on average. By the cell's stress and the host's bulk modulus, each atom of Mn would hardly change the crystal's volume, by −0.1 Å³. The Mn has a moment of 2.72 μB. A real solute's may fluctuate or be screened, which this calculation can't show, and its size and heat depend on it. The cell has a net moment of 1.22 μB, along the solute's. The host's largest moments, up to 0.25 μB, are on 2 W at 2.8 Å from the solute's site.", "Only the neutral solute was calculated. The host's bands only touch or overlap slightly, so the real crystal may have a gap, and a charged solute may then cost less.", "The remaining notes are on the crystal's structure and ground state.", "The ground state's bands, in r²SCAN+rVV10, touch or overlap only slightly, and that functional can close a real gap."]}, "run_times": {"this_property": ["Choice of a supercell: 2 s on 16 vCPUs (AMD EPYC).", "r²SCAN+rVV10 single point, 19 runs: from 22 s (12 atoms, 432 k-points) to 5.0 min (48 atoms, 108 k-points, spin-polarised) on 16 vCPUs (AMD EPYC), summing to 44 min.", "r²SCAN+rVV10 relaxation in a fixed cell, 18 runs (48 atoms, 16 k-points): from 62 s (6 steps) to 4.7 min (spin-polarised, 11 steps) on 16 vCPUs (AMD EPYC), summing to 37 min.", "Together these used 21 vCPU-hours.", "Its runs, timed or not, include those on the perfect crystal, but not any shared ones behind its elements' energies and its competing phases."]}}